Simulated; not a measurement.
{"formula": "Y2MoRu3", "space_group": "R-3m", "property": "Bader charges", "method": {"name": "r²SCAN, with Bader's analysis of the density", "program": "our DFT code", "known_error": "In our tests on over 100 crystals, our DFT code's and VASP's mean charges of an element differed by 0.01 e in the median, and by about 0.3 e at most, in perchlorates, where our DFT code's match a calculation with all the electrons."}, "notes": ["A Bader charge is not an oxidation state: in a salt it's usually smaller, and in an alloy it also counts how the atoms share the space.", "Our own script averages the atoms' charges, and gives any maximum of the density on a bond between two like atoms of a non-metal or metalloid to those atoms.", "Electrons between the atoms, as in an electride, count as an atom's unless the density has a maximum there."], "caution": "The crystal's structure or ground state is in some doubt; see the notes after the results.", "values": {"mean_charges_e": {"Y": 1.59, "Mo": 0.12, "Ru": -1.1}, "mean_basin_volumes_Å3": {"Y": 14.5, "Mo": 17.3, "Ru": 20.9}}, "structure": {"cell": {"a": 5.607, "c": 12.022}, "sites": [["Y", "6c", 0, 0, 0.3718], ["Mo", "3a", 0, 0, 0], ["Ru", "9d", 0.5, 0, 0.5]], "relaxed_in": "r²SCAN", "starting_structure": "a calculated one from the Alexandria database"}, "ground_state": {"method": "r²SCAN", "program": "our DFT code", "energy_above_hull_meV_per_atom": 0, "magnetic_order": "ferromagnetic", "kind_of_order_is_decided_in_this_method": false}, "notes_on_the_results": {"notes": ["The remaining notes are on the crystal's structure and ground state.", "The magnetic order is undecided, since the lowest states are too close to rank with confidence. DFT often gives a metal weak moments that the real one lacks, so this one's may not be real.", "The ground state leaves out spin–orbit coupling, which is strong on Ru, and can change or remove the moments, and with them the order and any gap."]}, "run_times": {"this_property": ["Our DFT code, r²SCAN single point with Bader charges (6 atoms, 10×10×10 k-mesh, spin-polarised): 61 s on 4 vCPUs (AMD EPYC)."]}}